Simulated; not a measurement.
{"material": "amorphous Si₁O₀.₄₄N₁.₀₄ on GaP", "family": "amorphous insulators on silicon, germanium and other cubic channels", "design": {"channel": "GaP", "host": "Si", "guest": null, "share": 0.4, "nitrogen": 0.7}, "what": "one periodic stack of amorphous Si₁O₀.₄₄N₁.₀₄ and GaP(001), with two interfaces", "formula": "Ga48N70O29P40Si61", "method": "A stack is periodic, with two abrupt interfaces on GaP(001), and has no native oxide, interlayer, hydrogen or fixed charge. Both of the channel's faces end in Ga. The insulator has just enough extra anions to take the electrons of the faces' cut bonds. The insulator was melted and quenched between the faces by the learned potential PET-MAD, with every mass set to 25 u, under restraints that keep the channel whole, its back bonds free of anions, the anions apart and the film unpolarised. Then r²SCAN relaxed it for up to about eight steps at one k-point, with the channel's inner planes held, and lined up the two sides by the potentials at their atoms. The insulator's edges are medians over 5 cells of the glass alone, which PET-MAD quenched and r²SCAN relaxed. They are from PBE0 with 1/ε∞ of exact exchange, in one snapshot of PET-MAD's zero-point and 300 K vibrations. The channel's edges are HSE06's at r²SCAN's lattice, with the valence edge raised as spin–orbit coupling raises r²SCAN's. The code is our DFT code, but for the channel's lattice and spin–orbit shift and the glass's ε∞, which are VASP's.", "check_against_measurements": {"summary": "This method failed its check, against internal photoemission from one group on 12 channels and photoemission from seven groups on silicon. Between channels, a change in the insulator's conduction edge over the channel's valence edge was 0.68 eV off (root mean square), where 0.5 was allowed and predicting no change gives 0.70. A change of insulator was 0.69 eV off for electrons, against 0.64, and 0.87 for holes, against 0.92. Without silica, both were about twice as far off as predicting no change. Against internal photoemission, the conduction edges of insulators other than silica lay 0.5 eV too low on silicon, on average, and 0.5 eV too high on germanium. Barriers for holes were 0.7 eV too high on average, and Al₂O₃'s and HfO₂'s on silicon 0.9 to 2.3 eV too high. Nine of the alloy channels weren't compared, SiGe among them. The channel's gap, which the barrier for electrons subtracts, is unchecked, as are the density, the permittivity and the bonds.", "properties": {}}, "caveats": ["The potential feels no long-range field, and it sets where the ions near the interface end up, and so the interface's dipole. Melting eight pairs again in r²SCAN moved their mean barriers by up to 0.7 eV, and the standard errors leave that out.", "A stack has a gap if r²SCAN gives it over 0.3 eV at its one k-point. The others are averaged in, and the mean is unsound if they are the majority.", "By our own rule, a cell is partly crystallised if its cations' strongest Bragg peak is over half a perfect crystal's. Glassy ones have 0.15 to 0.4 of it, and some lie between.", "The hybrid's gaps of these glasses can miss those of real films by about 2 eV either way. Silica's is 9.9 eV against a measured 8.9 (Afanas'ev and Stesmans, 2000)."], "this_stack": {"electron_barrier_ev": 1.687, "hole_barrier_ev": 1.865, "r2scan_gap_at_one_k_point_ev": 1.648}, "mean_of_all_stacks": {"electron_barrier_ev": 2.337, "hole_barrier_ev": 1.214, "percent_with_a_gap": 70.0}, "partly_crystallised": false, "strongest_bragg_peak_of_the_cations": 0.18, "mean_atom_of_the_channel_faces": {"bonds_to_insulator_anions": 1.75, "bonds_to_insulator_cations": 0.25, "bonds_along_the_face": 0.0, "share_with_under_four_bonds": 0.25}, "largest_force_left_ev_angstrom": 0.067, "quench_ps": 13.8, "structure_from_learned_potential": {"lattice_angstrom": [[10.9, 0.0, 0.0], [0.0, 10.9, 0.0], [0.0, 0.0, 32.876]], "sites_fractional": [["Ga", 0.9868, 0.9955, 0.4226], ["Ga", 0.186, 0.2064, 0.4211], ["Ga", 0.0336, 0.5523, 0.4163], ["Ga", 0.2671, 0.7676, 0.4165], ["Ga", 0.4961, 0.9867, 0.4148], ["Ga", 0.754, 0.2485, 0.4073], ["Ga", 0.5265, 0.5112, 0.4236], ["Ga", 0.7865, 0.7805, 0.3982], ["P", 0.1224, 0.3759, 0.3784], ["P", 0.3674, 0.1275, 0.3801], ["P", 0.1264, 0.8843, 0.377], ["P", 0.3951, 0.6344, 0.3761], ["P", 0.6164, 0.3759, 0.373], ["P", 0.8795, 0.118, 0.3723], ["P", 0.6194, 0.8736, 0.368], ["P", 0.8871, 0.6237, 0.3688], ["Ga", 0.0022, 0.2535, 0.3325], ["Ga", 0.251, 0.0025, 0.3334], ["Ga", 0.0105, 0.7583, 0.3307], ["Ga", 0.2592, 0.5019, 0.336], ["Ga", 0.4931, 0.2491, 0.3327], ["Ga", 0.7507, 0.0022, 0.3301], ["Ga", 0.4992, 0.7472, 0.3287], ["Ga", 0.7469, 0.4968, 0.331], ["P", 0.125, 0.125, 0.2901], ["P", 0.375, 0.375, 0.2901], ["P", 0.125, 0.625, 0.2901], ["P", 0.375, 0.875, 0.2901], ["P", 0.625, 0.125, 0.2901], ["P", 0.875, 0.375, 0.2901], ["P", 0.625, 0.625, 0.2901], ["P", 0.875, 0.875, 0.2901], ["Ga", 0.0, 0.0, 0.2487], ["Ga", 0.25, 0.25, 0.2487], ["Ga", 0.0, 0.5, 0.2487], ["Ga", 0.25, 0.75, 0.2487], ["Ga", 0.5, 0.0, 0.2487], ["Ga", 0.75, 0.25, 0.2487], ["Ga", 0.5, 0.5, 0.2487], ["Ga", 0.75, 0.75, 0.2487], ["P", 0.125, 0.375, 0.2072], ["P", 0.375, 0.125, 0.2072], ["P", 0.125, 0.875, 0.2072], ["P", 0.375, 0.625, 0.2072], ["P", 0.625, 0.375, 0.2072], ["P", 0.875, 0.125, 0.2072], ["P", 0.625, 0.875, 0.2072], ["P", 0.875, 0.625, 0.2072], ["Ga", 0.0, 0.25, 0.1658], ["Ga", 0.25, 0.0, 0.1658], ["Ga", 0.0, 0.75, 0.1658], ["Ga", 0.25, 0.5, 0.1658], ["Ga", 0.5, 0.25, 0.1658], ["Ga", 0.75, 0.0, 0.1658], ["Ga", 0.5, 0.75, 0.1658], ["Ga", 0.75, 0.5, 0.1658], ["P", 0.125, 0.125, 0.1243], ["P", 0.375, 0.375, 0.1243], ["P", 0.125, 0.625, 0.1243], ["P", 0.375, 0.875, 0.1243], ["P", 0.625, 0.125, 0.1243], ["P", 0.875, 0.375, 0.1243], ["P", 0.625, 0.625, 0.1243], ["P", 0.875, 0.875, 0.1243], ["Ga", 0.0054, 0.9999, 0.082], ["Ga", 0.2494, 0.2514, 0.086], ["Ga", 0.9987, 0.4971, 0.0835], ["Ga", 0.255, 0.7515, 0.0804], ["Ga", 0.5048, 0.9947, 0.0857], ["Ga", 0.757, 0.2512, 0.0811], ["Ga", 0.507, 0.5083, 0.0783], ["Ga", 0.752, 0.7434, 0.0803], ["P", 0.1389, 0.3861, 0.0454], ["P", 0.3761, 0.1214, 0.049], ["P", 0.1355, 0.8834, 0.04], ["P", 0.3881, 0.6444, 0.0334], ["P", 0.6508, 0.3842, 0.0351], ["P", 0.8935, 0.1371, 0.0394], ["P", 0.6281, 0.8816, 0.0425], ["P", 0.8785, 0.6097, 0.038], ["Ga", 0.0347, 0.2646, 0.9996], ["Ga", 0.2549, 0.0261, 0.999], ["Ga", 0.0093, 0.7461, 0.0041], ["Ga", 0.2801, 0.4894, 0.0006], ["Ga", 0.4877, 0.2668, 0.0166], ["Ga", 0.7847, 0.9799, 0.0069], ["Ga", 0.4827, 0.8205, 0.9931], ["Ga", 0.7973, 0.4831, 0.9814], ["N", 0.5266, 0.7866, 0.687], ["Si", 0.9566, 0.2469, 0.8488], ["O", 0.873, 0.8902, 0.5759], ["N", 0.2948, 0.8908, 0.6683], ["N", 0.7792, 0.2986, 0.4577], ["O", 0.4505, 0.1814, 0.7282], ["Si", 0.1512, 0.512, 0.6434], ["O", 0.353, 0.1437, 0.4906], ["Si", 0.6773, 0.8469, 0.7746], ["O", 0.1578, 0.4261, 0.4779], ["N", 0.5017, 0.9908, 0.62], ["Si", 0.9046, 0.3024, 0.9211], ["Si", 0.2597, 0.834, 0.7168], ["Si", 0.1687, 0.8171, 0.8307], ["N", 0.0394, 0.3564, 0.8226], ["Si", 0.4753, 0.9633, 0.9317], ["Si", 0.5458, 0.2132, 0.6888], ["Si", 0.5287, 0.8771, 0.4856], ["Si", 0.3834, 0.2904, 0.7543], ["Si", 0.1925, 0.9285, 0.5701], ["N", 0.9935, 0.5404, 0.6499], ["N", 0.8378, 0.4716, 0.7379], ["Si", 0.922, 0.4038, 0.6336], ["N", 0.1637, 0.1717, 0.9622], ["N", 0.3996, 0.4914, 0.4612], ["O", 0.5437, 0.5726, 0.5267], ["N", 0.6239, 0.3485, 0.7052], ["Si", 0.8845, 0.902, 0.9418], ["N", 0.8792, 0.3019, 0.6725], ["Si", 0.0603, 0.787, 0.916], ["Si", 0.8376, 0.0208, 0.5525], ["O", 0.3512, 0.9118, 0.7466], ["Si", 0.7112, 0.3861, 0.8962], ["Si", 0.9029, 0.7013, 0.8093], ["N", 0.2639, 0.0446, 0.605], ["N", 0.2032, 0.4464, 0.948], ["N", 0.4989, 0.3546, 0.7838], ["Si", 0.9295, 0.6779, 0.6767], ["N", 0.5481, 0.1136, 0.9262], ["O", 0.7296, 0.9467, 0.8081], ["N", 0.2102, 0.3709, 0.6485], ["N", 0.9519, 0.3772, 0.5337], ["N", 0.7844, 0.7237, 0.7745], ["O", 0.9858, 0.575, 0.7951], ["N", 0.432, 0.1644, 0.8469], ["N", 0.7526, 0.2687, 0.9306], ["Si", 0.0239, 0.2575, 0.5595], ["N", 0.4352, 0.2315, 0.6508], ["Si", 0.3339, 0.2303, 0.5332], ["N", 0.4444, 0.4952, 0.638], ["O", 0.0185, 0.7994, 0.8166], ["Si", 0.3981, 0.1187, 0.6152], ["N", 0.653, 0.7797, 0.4918], ["N", 0.8978, 0.7756, 0.9077], ["N", 0.9492, 0.8309, 0.6653], ["N", 0.9975, 0.1948, 0.8967], ["Si", 0.7006, 0.031, 0.6298], ["O", 0.8078, 0.9834, 0.5066], ["O", 0.7504, 0.0811, 0.8754], ["N", 0.6904, 0.0548, 0.5761], ["O", 0.3487, 0.2705, 0.9118], ["O", 0.2203, 0.7866, 0.5576], ["O", 0.2085, 0.5932, 0.681], ["Si", 0.2699, 0.3042, 0.9517], ["N", 0.1956, 0.9838, 0.5208], ["N", 0.7532, 0.5231, 0.9223], ["N", 0.5889, 0.5854, 0.7395], ["Si", 0.2524, 0.5448, 0.4692], ["O", 0.9936, 0.6528, 0.7211], ["Si", 0.0175, 0.9387, 0.7023], ["Si", 0.1824, 0.9843, 0.644], ["N", 0.8596, 0.878, 0.4374], ["Si", 0.9617, 0.1705, 0.6486], ["Si", 0.7953, 0.4464, 0.458], ["N", 0.0827, 0.6756, 0.9548], ["N", 0.0861, 0.11, 0.4559], ["N", 0.2868, 0.59, 0.5189], ["N", 0.0385, 0.586, 0.5401], ["O", 0.3951, 0.3665, 0.5325], ["N", 0.2747, 0.9437, 0.822], ["Si", 0.3382, 0.992, 0.4985], ["Si", 0.7831, 0.3329, 0.7135], ["N", 0.3729, 0.9424, 0.9703], ["O", 0.5667, 0.8503, 0.9431], ["N", 0.7848, 0.0192, 0.9495], ["O", 0.0435, 0.2254, 0.7565], ["Si", 0.7059, 0.1181, 0.9224], ["N", 0.8649, 0.0546, 0.6327], ["O", 0.895, 0.1377, 0.8147], ["Si", 0.7471, 0.6104, 0.7366], ["N", 0.0067, 0.5437, 0.8917], ["Si", 0.3671, 0.8476, 0.791], ["Si", 0.1254, 0.333, 0.7781], ["Si", 0.3679, 0.6095, 0.6199], ["N", 0.3792, 0.4213, 0.7211], ["N", 0.9696, 0.1141, 0.5428], ["N", 0.5239, 0.7988, 0.78], ["Si", 0.5341, 0.0308, 0.5658], ["N", 0.6935, 0.9159, 0.7272], ["Si", 0.5372, 0.4395, 0.7378], ["Si", 0.099, 0.1058, 0.5095], ["O", 0.7073, 0.8827, 0.6422], ["N", 0.9581, 0.3951, 0.96], ["N", 0.8554, 0.3592, 0.8684], ["N", 0.0885, 0.9135, 0.6077], ["N", 0.0403, 0.9459, 0.9287], ["Si", 0.8575, 0.6262, 0.8975], ["N", 0.6759, 0.5479, 0.456], ["N", 0.0762, 0.0681, 0.672], ["O", 0.2093, 0.0827, 0.8835], ["Si", 0.6659, 0.6244, 0.5024], ["Si", 0.2656, 0.5407, 0.7231], ["Si", 0.9529, 0.4856, 0.8459], ["Si", 0.4772, 0.2211, 0.8948], ["Si", 0.9225, 0.145, 0.7592], ["Si", 0.8953, 0.5144, 0.5555], ["O", 0.784, 0.5835, 0.5306], ["Si", 0.4179, 0.5024, 0.5136], ["O", 0.6545, 0.1796, 0.81], ["N", 0.5792, 0.3304, 0.8728], ["N", 0.2216, 0.5907, 0.6029], ["N", 0.172, 0.6389, 0.4387], ["O", 0.1588, 0.7819, 0.8788], ["N", 0.1181, 0.864, 0.7289], ["N", 0.3829, 0.8909, 0.4566], ["Si", 0.4392, 0.8583, 0.6479], ["N", 0.336, 0.6821, 0.7314], ["N", 0.9094, 0.0198, 0.7296], ["Si", 0.1037, 0.0883, 0.9185], ["N", 0.3708, 0.3437, 0.9882], ["Si", 0.9394, 0.9136, 0.6201], ["N", 0.9976, 0.2786, 0.6103], ["Si", 0.745, 0.9071, 0.471], ["Si", 0.0745, 0.5228, 0.9383], ["O", 0.2593, 0.2678, 0.7798], ["N", 0.4652, 0.9423, 0.5283], ["Si", 0.9908, 0.5284, 0.7465], ["Si", 0.6825, 0.8142, 0.685], ["N", 0.7854, 0.2, 0.7429], ["Si", 0.5391, 0.2646, 0.8246], ["N", 0.1351, 0.4613, 0.7473], ["N", 0.6122, 0.9819, 0.4573], ["O", 0.2688, 0.7334, 0.8053], ["O", 0.414, 0.9524, 0.8867], ["Si", 0.7554, 0.058, 0.7164], ["Si", 0.3311, 0.0405, 0.8576], ["Si", 0.7462, 0.0798, 0.8277], ["N", 0.6615, 0.1105, 0.6758], ["N", 0.8803, 0.8467, 0.9892], ["N", 0.1707, 0.2302, 0.5361], ["N", 0.8391, 0.6072, 0.8461], ["Si", 0.3603, 0.3741, 0.6525], ["O", 0.423, 0.7454, 0.6143], ["N", 0.9355, 0.5104, 0.4619], ["Si", 0.0317, 0.469, 0.5006], ["Si", 0.183, 0.6412, 0.5548], ["Si", 0.4892, 0.7139, 0.7336], ["N", 0.438, 0.1592, 0.5666], ["N", 0.7709, 0.6792, 0.6894], ["O", 0.8352, 0.4705, 0.5986]]}, "structure_after_r2scan": {"lattice_angstrom": [[10.9, 0.0, 0.0], [0.0, 10.9, 0.0], [0.0, 0.0, 32.876]], "sites_fractional": [["Ga", 0.9762, 0.991, 0.4223], ["Ga", 0.1754, 0.2024, 0.422], ["Ga", 0.0263, 0.5498, 0.4169], ["Ga", 0.2611, 0.7649, 0.4184], ["Ga", 0.4871, 0.984, 0.4141], ["Ga", 0.7468, 0.2449, 0.406], ["Ga", 0.5157, 0.5051, 0.4233], ["Ga", 0.7782, 0.776, 0.3978], ["P", 0.1168, 0.3738, 0.3792], ["P", 0.3593, 0.1258, 0.3806], ["P", 0.1215, 0.8806, 0.3776], ["P", 0.3898, 0.633, 0.3767], ["P", 0.6106, 0.3739, 0.3726], ["P", 0.8746, 0.1157, 0.3717], ["P", 0.6132, 0.8729, 0.3674], ["P", 0.8836, 0.6223, 0.3685], ["Ga", 0.9997, 0.2516, 0.3325], ["Ga", 0.2469, 0.9991, 0.3337], ["Ga", 0.0084, 0.7569, 0.3308], ["Ga", 0.256, 0.4992, 0.3364], ["Ga", 0.4891, 0.2451, 0.3328], ["Ga", 0.7479, 0.9993, 0.3297], ["Ga", 0.4952, 0.7436, 0.3287], ["Ga", 0.7446, 0.4947, 0.3312], ["P", 0.125, 0.125, 0.2901], ["P", 0.375, 0.375, 0.2901], ["P", 0.125, 0.625, 0.2901], ["P", 0.375, 0.875, 0.2901], ["P", 0.625, 0.125, 0.2901], ["P", 0.875, 0.375, 0.2901], ["P", 0.625, 0.625, 0.2901], ["P", 0.875, 0.875, 0.2901], ["Ga", 0.0, 0.0, 0.2487], ["Ga", 0.25, 0.25, 0.2487], ["Ga", 0.0, 0.5, 0.2487], ["Ga", 0.25, 0.75, 0.2487], ["Ga", 0.5, 0.0, 0.2487], ["Ga", 0.75, 0.25, 0.2487], ["Ga", 0.5, 0.5, 0.2487], ["Ga", 0.75, 0.75, 0.2487], ["P", 0.125, 0.375, 0.2072], ["P", 0.375, 0.125, 0.2072], ["P", 0.125, 0.875, 0.2072], ["P", 0.375, 0.625, 0.2072], ["P", 0.625, 0.375, 0.2072], ["P", 0.875, 0.125, 0.2072], ["P", 0.625, 0.875, 0.2072], ["P", 0.875, 0.625, 0.2072], ["Ga", 0.0, 0.25, 0.1658], ["Ga", 0.25, 0.0, 0.1658], ["Ga", 0.0, 0.75, 0.1658], ["Ga", 0.25, 0.5, 0.1658], ["Ga", 0.5, 0.25, 0.1658], ["Ga", 0.75, 0.0, 0.1658], ["Ga", 0.5, 0.75, 0.1658], ["Ga", 0.75, 0.5, 0.1658], ["P", 0.125, 0.125, 0.1243], ["P", 0.375, 0.375, 0.1243], ["P", 0.125, 0.625, 0.1243], ["P", 0.375, 0.875, 0.1243], ["P", 0.625, 0.125, 0.1243], ["P", 0.875, 0.375, 0.1243], ["P", 0.625, 0.625, 0.1243], ["P", 0.875, 0.875, 0.1243], ["Ga", 0.0036, 0.9995, 0.0823], ["Ga", 0.2491, 0.2516, 0.0858], ["Ga", 0.9975, 0.4971, 0.0835], ["Ga", 0.2538, 0.7514, 0.0805], ["Ga", 0.5023, 0.9958, 0.0856], ["Ga", 0.7552, 0.2517, 0.0814], ["Ga", 0.5048, 0.5074, 0.0784], ["Ga", 0.7503, 0.7433, 0.0802], ["P", 0.1349, 0.383, 0.045], ["P", 0.3709, 0.1186, 0.0481], ["P", 0.13, 0.8799, 0.0401], ["P", 0.3839, 0.6408, 0.033], ["P", 0.6446, 0.3807, 0.0349], ["P", 0.8896, 0.1354, 0.0398], ["P", 0.622, 0.8789, 0.0426], ["P", 0.8724, 0.6054, 0.0382], ["Ga", 0.0279, 0.2607, 0.9995], ["Ga", 0.2451, 0.0223, 0.9989], ["Ga", 0.0013, 0.742, 0.0045], ["Ga", 0.2749, 0.4851, 1.0], ["Ga", 0.482, 0.2631, 0.0152], ["Ga", 0.7785, 0.9786, 0.0082], ["Ga", 0.4757, 0.8144, 0.9936], ["Ga", 0.7869, 0.4762, 0.9821], ["N", 0.5074, 0.7755, 0.6872], ["Si", 0.9387, 0.2383, 0.8494], ["O", 0.854, 0.8812, 0.5762], ["N", 0.2764, 0.8781, 0.6679], ["N", 0.7832, 0.2911, 0.4561], ["O", 0.4278, 0.173, 0.7279], ["Si", 0.1331, 0.5025, 0.643], ["O", 0.3362, 0.1311, 0.4902], ["Si", 0.6593, 0.8365, 0.7746], ["O", 0.1456, 0.4205, 0.4781], ["N", 0.4848, 0.9788, 0.6197], ["Si", 0.89, 0.2955, 0.922], ["Si", 0.2408, 0.8229, 0.7167], ["Si", 0.152, 0.806, 0.8304], ["N", 0.0235, 0.3462, 0.8236], ["Si", 0.4625, 0.9563, 0.9322], ["Si", 0.524, 0.2033, 0.6888], ["Si", 0.5138, 0.8682, 0.4846], ["Si", 0.3644, 0.2819, 0.7552], ["Si", 0.1743, 0.9178, 0.57], ["N", 0.975, 0.5291, 0.65], ["N", 0.8179, 0.4597, 0.7378], ["Si", 0.9031, 0.3925, 0.633], ["N", 0.1529, 0.1652, 0.9623], ["N", 0.3879, 0.485, 0.4611], ["O", 0.5327, 0.56, 0.5264], ["N", 0.6027, 0.3376, 0.7054], ["Si", 0.8723, 0.8958, 0.9428], ["N", 0.8578, 0.292, 0.6718], ["Si", 0.0467, 0.7794, 0.9163], ["Si", 0.8195, 0.0113, 0.5525], ["O", 0.3316, 0.9015, 0.7467], ["Si", 0.6955, 0.3782, 0.8969], ["Si", 0.8843, 0.6908, 0.8092], ["N", 0.2454, 0.0305, 0.605], ["N", 0.1909, 0.4392, 0.9482], ["N", 0.4827, 0.3424, 0.7843], ["Si", 0.9104, 0.6663, 0.6767], ["N", 0.5349, 0.1056, 0.9265], ["O", 0.7109, 0.9364, 0.8085], ["N", 0.1908, 0.3593, 0.6457], ["N", 0.938, 0.3692, 0.5332], ["N", 0.7651, 0.7121, 0.7747], ["O", 0.9645, 0.5616, 0.7954], ["N", 0.4177, 0.1535, 0.8471], ["N", 0.7379, 0.2615, 0.9312], ["Si", 0.0066, 0.2479, 0.5589], ["N", 0.4156, 0.2191, 0.6497], ["Si", 0.3175, 0.2188, 0.5324], ["N", 0.428, 0.4804, 0.6347], ["O", 0.0016, 0.788, 0.8161], ["Si", 0.3794, 0.1043, 0.6146], ["N", 0.6375, 0.7697, 0.4899], ["N", 0.884, 0.7675, 0.9097], ["N", 0.9308, 0.8196, 0.6655], ["N", 0.9811, 0.1872, 0.8976], ["Si", 0.6773, 0.0192, 0.6298], ["O", 0.7899, 0.9718, 0.5071], ["O", 0.7356, 0.0705, 0.8757], ["N", 0.6722, 0.044, 0.5761], ["O", 0.3338, 0.2591, 0.9116], ["O", 0.2085, 0.7772, 0.5578], ["O", 0.1895, 0.5771, 0.6817], ["Si", 0.259, 0.2979, 0.9517], ["N", 0.178, 0.9732, 0.5207], ["N", 0.7398, 0.5147, 0.9231], ["N", 0.5701, 0.5753, 0.7399], ["Si", 0.2413, 0.5384, 0.4698], ["O", 0.973, 0.6412, 0.7216], ["Si", 0.998, 0.9269, 0.7026], ["Si", 0.1627, 0.9708, 0.6437], ["N", 0.8476, 0.8755, 0.437], ["Si", 0.9417, 0.159, 0.6483], ["Si", 0.7876, 0.44, 0.4575], ["N", 0.0711, 0.6684, 0.9549], ["N", 0.0742, 0.1031, 0.4559], ["N", 0.2758, 0.5784, 0.5202], ["N", 0.0253, 0.5774, 0.5405], ["O", 0.3824, 0.3533, 0.5312], ["N", 0.2596, 0.9315, 0.8226], ["Si", 0.3207, 0.9796, 0.4982], ["Si", 0.7617, 0.3221, 0.713], ["N", 0.3643, 0.936, 0.9717], ["O", 0.5551, 0.8436, 0.9426], ["N", 0.7739, 0.0145, 0.9503], ["O", 0.0234, 0.217, 0.7566], ["Si", 0.6927, 0.1104, 0.9227], ["N", 0.8433, 0.0429, 0.6341], ["O", 0.8787, 0.1274, 0.8149], ["Si", 0.7285, 0.599, 0.7366], ["N", 0.9917, 0.5353, 0.8922], ["Si", 0.3496, 0.8363, 0.7907], ["Si", 0.1073, 0.3221, 0.7787], ["Si", 0.3528, 0.599, 0.6187], ["N", 0.3598, 0.4153, 0.7248], ["N", 0.9525, 0.1041, 0.5426], ["N", 0.5057, 0.7886, 0.78], ["Si", 0.5172, 0.0193, 0.5649], ["N", 0.6767, 0.903, 0.7271], ["Si", 0.5174, 0.4296, 0.7385], ["Si", 0.0833, 0.0965, 0.5092], ["O", 0.6878, 0.8707, 0.6422], ["N", 0.9458, 0.3882, 0.9607], ["N", 0.8385, 0.3521, 0.8683], ["N", 0.0686, 0.9011, 0.6072], ["N", 0.0274, 0.9388, 0.9285], ["Si", 0.843, 0.619, 0.8983], ["N", 0.6651, 0.5369, 0.4561], ["N", 0.0562, 0.0553, 0.6716], ["O", 0.1911, 0.0761, 0.8824], ["Si", 0.653, 0.6151, 0.5018], ["Si", 0.2472, 0.5295, 0.724], ["Si", 0.9373, 0.4783, 0.846], ["Si", 0.4629, 0.2111, 0.8948], ["Si", 0.9036, 0.135, 0.7588], ["Si", 0.8811, 0.5057, 0.5551], ["O", 0.7717, 0.5776, 0.5303], ["Si", 0.4063, 0.4907, 0.5134], ["O", 0.6405, 0.1706, 0.8105], ["N", 0.5641, 0.3209, 0.8731], ["N", 0.2041, 0.585, 0.6038], ["N", 0.164, 0.6357, 0.4397], ["O", 0.1419, 0.7717, 0.8784], ["N", 0.0994, 0.8523, 0.7289], ["N", 0.3681, 0.8812, 0.4563], ["Si", 0.421, 0.8464, 0.6479], ["N", 0.3159, 0.6727, 0.7314], ["N", 0.8907, 0.0074, 0.7307], ["Si", 0.0898, 0.0819, 0.9185], ["N", 0.3644, 0.3395, 0.9866], ["Si", 0.9198, 0.9032, 0.6204], ["N", 0.9771, 0.2667, 0.6098], ["Si", 0.7309, 0.8994, 0.4702], ["Si", 0.0622, 0.5158, 0.9384], ["O", 0.241, 0.2564, 0.7809], ["N", 0.4492, 0.9304, 0.5276], ["Si", 0.9709, 0.5156, 0.7463], ["Si", 0.6633, 0.8023, 0.6848], ["N", 0.7675, 0.1895, 0.7422], ["Si", 0.524, 0.2542, 0.8248], ["N", 0.1153, 0.45, 0.7478], ["N", 0.598, 0.9744, 0.4574], ["O", 0.2515, 0.7215, 0.8053], ["O", 0.3945, 0.9457, 0.8884], ["Si", 0.7367, 0.0466, 0.7161], ["Si", 0.3145, 0.0314, 0.8577], ["Si", 0.7305, 0.0694, 0.828], ["N", 0.6391, 0.0988, 0.6761], ["N", 0.8723, 0.8441, 0.9907], ["N", 0.1545, 0.2198, 0.5362], ["N", 0.8239, 0.6012, 0.8472], ["Si", 0.3404, 0.3594, 0.6458], ["O", 0.4106, 0.7336, 0.6141], ["N", 0.9257, 0.5075, 0.4618], ["Si", 0.0192, 0.4624, 0.5006], ["Si", 0.1694, 0.6323, 0.555], ["Si", 0.4693, 0.7031, 0.7335], ["N", 0.4189, 0.1457, 0.5662], ["N", 0.752, 0.668, 0.6896], ["O", 0.8191, 0.4609, 0.5977]]}, "definitions": "The barrier for holes is the channel's valence edge less the insulator's, and that for electrons is the insulator's conduction edge less the channel's. By our own rule, the glass's valence edge passes over one filled level for every 20 anions, which in oxides usually puts it 0.2 to 0.7 eV under the highest, and with nitrogen can put it further. Its conduction edge passes over up to as many empty levels that are spread over fewer than ten atoms.", "run_times": ["r²SCAN and HSE06 on the channel's crystal in our DFT code (8 atoms): 15 s on 16 vCPUs (AMD EPYC).", "melt, quench and vibrations of the glass with PET-MAD, 6 runs (129 atoms): 2,822 to 3,154 s each on 4 vCPUs (AMD EPYC).", "r²SCAN relaxation of the glass in our DFT code, 5 runs (129 atoms): 83 to 142 s each on 16 vCPUs (AMD EPYC, Intel Xeon).", "levels of the glass in our DFT code, once with HSE06 and twice with dielectric-dependent PBE0, 5 runs (129 atoms): 141 to 441 s each on 16 vCPUs (AMD EPYC, Intel Xeon).", "r²SCAN relaxation of the glass in our DFT code, with no result: 363 s on 16 vCPUs (Intel Xeon).", "melt and quench of the insulator on the channel with PET-MAD, 10 runs (248 atoms): 1,281 to 1,720 s each on 16 vCPUs (AMD EPYC).", "r²SCAN relaxation of the stack in our DFT code, 10 runs (248 atoms): 133 to 294 s each on 16 vCPUs (AMD EPYC, Intel Xeon)."]}